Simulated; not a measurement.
{"formula": "Mg10Si3O14(OH)4", "space_group": "Pnnm", "property": "the elastic constants, and the bulk, shear and Young's moduli, in a hybrid", "method": {"name": "small strains in a hybrid, starting from the crystal as relaxed in HSEsol", "program": "dft", "run_in": "HSEsol", "as_run": ["The DFT code strained the relaxed crystal in HSEsol. Its stresses are corrected for a coarse k-mesh by runs of r²SCAN."], "in_general": "The crystal is strained slightly along each independent direction, in the hybrid that relaxed it and its own magnetic order. Each cell's atoms are relaxed on a coarse k-mesh, and r²SCAN's change of stress on a fine one corrects for that, except in a magnetic or correlated insulator, or where a strain nearly closes r²SCAN's gap. The moduli are Hill's means at 0 K. The DFT code relaxes the crystal and each strained cell's atoms, and gives the stresses. Our own scripts combine them and fit the constants."}, "notes": ["The DFT code strained the relaxed crystal in HSEsol. Its stresses are corrected for a coarse k-mesh by runs of r²SCAN."], "structure": {"cell": {"a": 5.065, "b": 13.876, "c": 8.663}, "sites": [["Mg", "4e", 0, 0, 0.3414], ["Mg", "4f", 0, 0.5, 0.3219], ["Mg", "4g", 0.3327, 0.1739, 0], ["Mg", "8h", 0.1572, 0.8234, 0.176], ["H", "8h", 0.0806, 0.1903, 0.3985], ["Si", "2a", 0, 0, 0], ["Si", "4g", 0.015, 0.3764, 0], ["O", "4g", 0.0083, 0.2584, 0], ["O", "4g", 0.2939, 0.5863, 0], ["O", "4g", 0.3035, 0.9211, 0], ["O", "8h", 0.0197, 0.2469, 0.3419], ["O", "8h", 0.1449, 0.0732, 0.1451], ["O", "8h", 0.1684, 0.4138, 0.1567]], "relaxed_in": "HSEsol", "starting_structure": "a published one from the Crystallography Open Database, whose coordinates are uncertain"}, "values": {"bulk_modulus_in_GPa": 157, "shear_modulus_in_GPa": 101, "Young's_modulus_in_GPa": 250}, "notes_on_the_results": {"notes": ["Elastic constants in GPa (atoms relaxed under strains of about 1%, x along a and y in the plane of a and b): C₁₁ = 290, C₁₂ = 73.9, C₁₃ = 99.0, C₂₂ = 319, C₂₃ = 81.4, C₃₃ = 298, C₄₄ = 94.7, C₅₅ = 101, C₆₆ = 94.5.", "A polycrystal, by Hill's mean: bulk modulus 157 GPa, shear modulus 101 GPa, Young's modulus 250 GPa, Poisson's ratio 0.24.", "Held at HSEsol's lattice and not its own, and with its atoms relaxed, r²SCAN gives a bulk modulus of 166 GPa and a shear modulus of 105 GPa."]}, "run_times": {"this_calculation": ["r²SCAN relaxation in a fixed cell for the elastic constants, 7 runs (70 atoms, 36 k-points): from 30 s (4 steps) to 57 s (5 steps) on 16 vCPUs (AMD EPYC), summing to 5.2 min.", "HSEsol relaxation in a fixed cell for the elastic constants, 6 runs (70 atoms, 4 k-points): from 3.3 min (4 steps) to 8.5 min (5 steps) on 16 vCPUs, summing to 27 min.", "r²SCAN single point for the elastic constants, 6 runs (70 atoms, 4 k-points): 12 to 13 s each on 4 vCPUs (AMD EPYC), summing to 74 s.", "r²SCAN single point for the elastic constants, 6 runs (70 atoms, 36 k-points): 12 to 24 s each on 16 vCPUs (AMD EPYC), summing to 87 s.", "Together these used 9.0 vCPU-hours."]}}